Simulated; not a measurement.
{"film": "hydrogenated amorphous silicon carbonitride (SiCN:H) with 21% H", "gas": "HF", "bond": "Si–H", "reaction": "Si–H + HF → Si–F + H₂", "method": "Plane-wave PAW DFT in VASP 6.6.1, at Γ, in fixed periodic cells with one molecule and no spin. The learned potential PET-MAD, with D3(BJ), proposed paths from each bond's roomiest sides, chose the bonds that DFT repeats, and chose the optimiser's steps. r²SCAN+rVV10 converged every minimum and saddle on its own forces at 400 eV, and relaxed down both sides of each saddle. Vibrations, and the energies that an outcome or a doubt quotes, are also at those settings. The other energies are single points at those structures, at 600 eV and with harder PAW datasets for most non-metals, in r²SCAN+rVV10, r²SCAN, rev-vdW-DF2 and PBE0-D3(BJ), of which the last three may prefer other structures. The top and the products were also tried as a triplet and with opposed spins, in r²SCAN+rVV10.", "cells": "The film is modelled by 5 periodic cells, with no surface, which were chosen from 12 for a low energy and a wide gap. Each was built from chosen groups, with no dangling bond, by Wooten, Winer and Weaire's bond switching on our own rough springs, at a chosen 2.35 g/cm³, so its chemistry is assumed, and a deposited film has more defects. The learned potential PET-MAD-S 1.6 then relaxed each, with or without a brief anneal, and kept whichever of 60 or more local disturbances lowered it, and r²SCAN+rVV10 relaxed it to zero stress. Relaxing them broke a few bonds in four of the five, so their gaps and their easiest reactions may be those of defects. This record uses 5 of them, with their atoms relaxed again in VASP.", "atoms_in_a_cell": {"Si": 46, "N": 32, "C": 26, "H": 28}, "check_against_measurements": "These reactions missed our check against the literature, which is thin, and covers only H₂O and H₂ at Si–O, Ge–O, Si–Si and Si–N. With zero-point energies, r²SCAN+rVV10's lowest energies of reaction were 0.5 to 1.6 eV under four measured enthalpies, in silica, a sodium silicate and amorphous silicon, with one sign right. That mean error of 1.1 eV, or 530% of their size, misses both our first mark of 35% and the looser 0.3 eV that replaced it. Looking afterwards, we found each measured value between our lowest and typical ones, so these quickly made cells' most strained bonds are probably weaker than those that such measurements see. Only two of three measured orders were right, as H₂ came out harder to free from silicon than from its nitride. Two barriers met their mark of 25% on average, which says little: H₂'s release from silicon was 36% too high, and SiO₂'s typical barrier for H₂O matched a value that a model only extrapolates from the growth of cracks.", "known_errors": "In 14 such reactions of small molecules, all four functionals put the top too low against CCSD(T), by 0.16 to 0.23 eV on average (12 to 18%). So their agreement doesn't bound the error, and a rate may be 10³ to 10⁴ times too high at 25 °C, though tunnelling would raise the true one. Their energies of reaction were 0.03 to 0.05 eV off (4 to 8%). At 26 bonds in films, none of them a sulphide or selenide, our second DFT code agreed in r²SCAN+rVV10 to about 0.01 eV (1 to 2%). So did a 2×2×2 mesh, but for In₂O₃ and silicon's Si–Si, where it was 0.05 to 0.08 eV higher (3 to 13%). The search can miss the molecule's lowest pose near a bond, which leaves a barrier too low. The rest is by the learned potential. In a cell twice as wide, tops moved by 0.05 eV on average (3%) and products by 0.08 eV (13%), mostly down. The choice of random bonds leaves a typical value unsure by about 0.2 eV (11% of a top, and 27% of an energy of reaction), and a lowest value depends on these cells' few most strained bonds. In eight cases of silicon's compounds with no metal, a search with twice the effort moved no lowest or median top or energy of reaction by over 0.07 eV (7% of their mean size).", "definitions": "The molecule H–Y splits across one of the film's bonds M–X, to give M–Y and X–H. Here M is Si, X is H, and Y is the molecule's F. Energies over the free gas include the strain of making room in a cell of fixed volume, which a surface would spare, and which can outweigh the bonds' own energies in a dense film or for a large molecule. The molecule reacts alone, inside the film. A second molecule, a surface, a charge or a radical can lower the barrier greatly. Other reactions, as where H goes to an atom that isn't bonded to M, weren't searched, and may be easier or end lower. These products too may lie lower once they have moved further apart. The top is the path's highest saddle, and the barrier counts from the lowest minimum found before it, which is usually the intact molecule near the bond or bound to M. Its way through the film to that minimum isn't included, and may be the slower step. The potential also proposed other forms of the molecule and of the products near the path's two ends, and the ways between those and the path weren't followed. The energy of reaction is that of the products' lowest form found, with the molecule that leaves taken to the gas. Where the film relaxed lower once the gas was taken away, energies count from that. Rates are for one bond, by harmonic transition-state theory, with no tunnelling or back reaction. Only the molecule, M, X and X's own H vibrate, none more softly than 60 cm⁻¹. A prefactor goes with the barrier as given, and so holds the zero-point term. The rate at 1 bar is the rate once there times the chance that a molecule is there, in equilibrium with an ideal gas, and free energies have each gas at 1 bar. The film needn't last at these temperatures.", "search": "The cells have 30 such bonds. The potential searched 30 at random. At the random ones it found a saddle at 22, products that didn't last at 4, the molecule splitting at another bond first at 2 and other bonds reacting too or instead at 2. Those counts aren't DFT's. At each bond with a barrier the potential then tried eight more poses of the intact molecule, and any in which the film had moved far or settled was passed over. DFT relaxed the lowest if it looked likely to add at least 0.08 eV and a tenth to the barrier, beyond any lasting change of the film at the path's start. ", "summary_eV": {"the lowest top over the free gas": {"r²SCAN+rVV10": 0.26, "r²SCAN": 0.42, "rev-vdW-DF2": 0.34, "PBE0-D3(BJ)": 0.42, "note": "The path's stretches weren't all joined by saddles' own descents, so it may have a further hump."}, "the barrier at the bond with the lowest top": {"r²SCAN+rVV10": 0.76, "r²SCAN": 0.75, "rev-vdW-DF2": 0.75, "PBE0-D3(BJ)": 0.82, "note": "The path's stretches weren't all joined by saddles' own descents, so it may have a further hump."}, "the lowest energy of reaction": {"r²SCAN+rVV10": -1.64, "r²SCAN": -1.6, "rev-vdW-DF2": -1.5, "PBE0-D3(BJ)": -1.45}, "a typical top over the free gas": {"r²SCAN+rVV10": 1.04, "r²SCAN": 1.2, "rev-vdW-DF2": 1.0, "PBE0-D3(BJ)": 1.23, "note": "It's over 3 bonds."}, "a typical barrier": {"r²SCAN+rVV10": 1.75, "r²SCAN": 1.75, "rev-vdW-DF2": 1.66, "PBE0-D3(BJ)": 1.86, "note": "It's over 3 bonds."}, "a typical energy of reaction": {"r²SCAN+rVV10": -1.53, "r²SCAN": -1.48, "rev-vdW-DF2": -1.41, "PBE0-D3(BJ)": -1.31, "note": "It's over 3 bonds."}}, "methods_agree_on": {"the sign of the lowest energy of reaction": true, "the sign of a typical energy of reaction": true, "the order of the bonds' tops": true, "the order of their energies of reaction": true}, "bonds": [{"cell": 1, "atoms_M_and_X": [8, 109], "chosen_for": "low products", "outcome": "The path has one saddle.", "over_the_free_gas_and_the_bare_film_eV": {"before the top": {"r²SCAN+rVV10": -0.5, "r²SCAN": -0.33, "rev-vdW-DF2": -0.4, "PBE0-D3(BJ)": -0.42}, "top": {"r²SCAN+rVV10": 1.18, "r²SCAN": 1.35, "rev-vdW-DF2": 1.23, "PBE0-D3(BJ)": 1.35}, "products": {"r²SCAN+rVV10": -1.59, "r²SCAN": -1.54, "rev-vdW-DF2": -1.44, "PBE0-D3(BJ)": -1.37}}, "barrier_eV": {"r²SCAN+rVV10": 1.68, "r²SCAN": 1.68, "rev-vdW-DF2": 1.63, "PBE0-D3(BJ)": 1.77}, "r²SCAN+rVV10": {"zero-point_energies_to_add_eV": {"before the top": 0.06, "top": -0.02, "products": -0.14}, "top's_imaginary_wavenumber_with_the_rest_of_the_film_held_per_cm": 748, "bare_film": {"M's_neighbours_Å": "H 1.48, N 1.74, N 1.75, N 1.77", "X's_neighbours_Å": "Si 1.48", "distances_Å": {"M–X": 1.48}, "Bader_charges": {"M": 2.99, "X": -0.68}, "gap_at_Γ_eV": {"r²SCAN+rVV10": 3.15, "PBE0-D3(BJ)": 4.64}}, "before the top": {"distances_Å": {"M–X": 1.47, "M–Y": 2.9, "Y–H": 1.0, "X–H": 3.08}, "Bader_charges": {"M": 2.99, "X": -0.67, "Y": -0.81, "H": 0.7}, "Y's_neighbours_Å": "H 1.00", "gap_at_Γ_eV": {"r²SCAN+rVV10": 3.13, "PBE0-D3(BJ)": 4.63}}, "top": {"distances_Å": {"M–X": 1.67, "M–Y": 2.07, "Y–H": 1.18, "X–H": 0.98}, "Bader_charges": {"M": 3.05, "X": -0.51, "Y": -0.77, "H": 0.46}, "gap_at_Γ_eV": {"r²SCAN+rVV10": 3.13, "PBE0-D3(BJ)": 4.62}}, "products": {"distances_Å": {"M–Y": 1.61}, "Bader_charges": {"M": 3.14, "Y": -0.87}, "Y's_neighbours_Å": "Si 1.61", "gap_at_Γ_eV": {"r²SCAN+rVV10": 3.14, "PBE0-D3(BJ)": 4.63}}, "atoms_about_M_at_the_top_Å": "Si(M) 0.00 0.00 0.00; H(X) -0.32 -1.52 -0.62; N -0.21 1.67 -0.37; N 1.55 -0.28 0.74; N -1.34 -0.31 1.13; H(H) 0.08 -1.13 -1.43; F(Y) 0.55 -0.20 -1.98; Si 0.25 2.61 1.04; H -2.10 -0.99 -1.65; Si 1.59 0.29 2.43; Si -2.95 -0.14 0.45; Si -1.18 0.53 2.70; N -2.82 -0.38 -1.30; H 3.15 -0.04 -1.38; H 1.95 -1.71 -2.51; H -1.17 -3.51 -1.14; H -0.78 -1.09 -3.90; C 2.11 -2.77 -2.73; C -0.48 -4.36 -1.23; H 2.01 0.46 -4.20", "rates": {"25 °C": {"log10_prefactor_per_s": 14.0, "log10_rate_once_there_per_s": -14.4, "log10_rate_at_1_bar_per_s": -14.5, "its_range_over_the_methods": [-16.7, -14.5], "free_energy_of_reaction_eV": -1.62}, "400 °C": {"log10_prefactor_per_s": 13.3, "log10_rate_once_there_per_s": 0.7, "log10_rate_at_1_bar_per_s": -2.9, "its_range_over_the_methods": [-4.2, -2.9], "free_energy_of_reaction_eV": -1.54}, "900 °C": {"log10_prefactor_per_s": 13.1, "log10_rate_once_there_per_s": 5.9, "log10_rate_at_1_bar_per_s": 0.9, "its_range_over_the_methods": [0.2, 0.9], "free_energy_of_reaction_eV": -1.46}}}}, {"cell": 1, "atoms_M_and_X": [29, 106], "chosen_for": "a low top", "outcome": "The path has 2 saddles. The barrier counts from another minimum of the molecule's, which lies 0.48 eV under the path's start.", "over_the_free_gas_and_the_bare_film_eV": {"before the top": {"r²SCAN+rVV10": -0.5, "r²SCAN": -0.34, "rev-vdW-DF2": -0.41, "PBE0-D3(BJ)": -0.41}, "top": {"r²SCAN+rVV10": 0.26, "r²SCAN": 0.42, "rev-vdW-DF2": 0.34, "PBE0-D3(BJ)": 0.42}, "products": {"r²SCAN+rVV10": -1.64, "r²SCAN": -1.6, "rev-vdW-DF2": -1.5, "PBE0-D3(BJ)": -1.45}}, "barrier_eV": {"r²SCAN+rVV10": 0.76, "r²SCAN": 0.75, "rev-vdW-DF2": 0.75, "PBE0-D3(BJ)": 0.82}, "r²SCAN+rVV10": {"zero-point_energies_to_add_eV": {"before the top": 0.07, "top": -0.04, "products": -0.15}, "top's_imaginary_wavenumber_with_the_rest_of_the_film_held_per_cm": 282, "each_step's_start,_saddle_and_end_over_the_path's_start,_at_the_search's_settings,_eV": [[0.0, 0.24, -2.18], [-0.32, 0.02, -1.78]], "bare_film": {"M's_neighbours_Å": "H 1.49, N 1.76, C 1.92, C 1.93", "X's_neighbours_Å": "Si 1.49", "distances_Å": {"M–X": 1.49}, "Bader_charges": {"M": 2.78, "X": -0.68}, "gap_at_Γ_eV": {"r²SCAN+rVV10": 3.15, "PBE0-D3(BJ)": 4.64}}, "before the top": {"distances_Å": {"M–X": 1.48, "M–Y": 3.5, "Y–H": 1.0, "X–H": 2.72}, "Bader_charges": {"M": 2.78, "X": -0.66, "Y": -0.81, "H": 0.71}, "Y's_neighbours_Å": "H 1.00", "gap_at_Γ_eV": {"r²SCAN+rVV10": 3.04, "PBE0-D3(BJ)": 4.53}}, "top": {"distances_Å": {"M–X": 1.83, "M–Y": 3.6, "Y–H": 1.29, "X–H": 0.9}, "Bader_charges": {"M": 2.83, "X": -0.46, "Y": -0.77, "H": 0.42}, "other_bonds_changed": {"made": {"Si(M)–N": 1}}, "gap_at_Γ_eV": {"r²SCAN+rVV10": 3.39, "PBE0-D3(BJ)": 4.91}}, "products": {"distances_Å": {"M–Y": 1.7}, "Bader_charges": {"M": 2.96, "Y": -0.88}, "Y's_neighbours_Å": "Si 1.70", "other_bonds_changed": {"made": {"Si(M)–N": 1}}, "gap_at_Γ_eV": {"r²SCAN+rVV10": 3.41, "PBE0-D3(BJ)": 4.92}}, "atoms_about_M_at_the_top_Å": "Si(M) 0.00 0.00 0.00; N -1.02 -1.27 -0.64; H(X) 0.12 -0.78 1.65; N 0.19 1.01 -1.58; C -1.00 1.35 0.91; C 1.88 -0.55 -0.18; H -0.25 2.04 1.31; H(H) -0.56 -1.19 2.07; H -1.52 0.92 1.77; Si 1.80 0.54 -1.77; Si -2.70 -0.62 -0.88; H 1.14 -2.69 1.70; F(Y) -1.48 -1.78 2.75; N 1.26 -3.33 0.90; H 0.57 -2.33 3.24; N -3.34 -2.90 0.69; H -2.97 -0.61 3.54; N -1.02 -4.34 2.25; Si -0.12 -3.57 3.52; C -3.94 -1.07 3.35; Si -2.82 -4.16 1.80", "rates": {"25 °C": {"log10_prefactor_per_s": 14.5, "log10_rate_once_there_per_s": 1.6, "log10_rate_at_1_bar_per_s": 1.5, "its_range_over_the_methods": [-0.6, 1.5], "free_energy_of_reaction_eV": -1.68}, "400 °C": {"log10_prefactor_per_s": 13.7, "log10_rate_once_there_per_s": 8.0, "log10_rate_at_1_bar_per_s": 4.0, "its_range_over_the_methods": [2.8, 4.0], "free_energy_of_reaction_eV": -1.6}, "900 °C": {"log10_prefactor_per_s": 13.4, "log10_rate_once_there_per_s": 10.2, "log10_rate_at_1_bar_per_s": 4.8, "its_range_over_the_methods": [4.1, 4.8], "free_energy_of_reaction_eV": -1.53}}}, "doubts": ["Some of these results are doubtful; see the notes after them."], "notes_on_the_results": {"doubts": ["The path's stretches weren't all joined by saddles' own descents, so it may have a further hump."]}}, {"cell": 2, "atoms_M_and_X": [32, 108], "chosen_for": "a low top", "outcome": "The path has 3 saddles. On the way H rests on another atom than X.", "over_the_free_gas_and_the_bare_film_eV": {"before the top": {"r²SCAN+rVV10": -0.2, "r²SCAN": -0.01, "rev-vdW-DF2": -0.09, "PBE0-D3(BJ)": -0.09}, "top": {"r²SCAN+rVV10": 0.46, "r²SCAN": 0.64, "rev-vdW-DF2": 0.56, "PBE0-D3(BJ)": 0.62}, "products": {"r²SCAN+rVV10": -1.31, "r²SCAN": -1.24, "rev-vdW-DF2": -1.18, "PBE0-D3(BJ)": -1.05}}, "barrier_eV": {"r²SCAN+rVV10": 0.66, "r²SCAN": 0.65, "rev-vdW-DF2": 0.65, "PBE0-D3(BJ)": 0.71}, "r²SCAN+rVV10": {"zero-point_energies_to_add_eV": {"before the top": 0.07, "top": -0.02, "products": -0.15}, "top's_imaginary_wavenumber_with_the_rest_of_the_film_held_per_cm": 429, "each_step's_start,_saddle_and_end_over_the_path's_start,_at_the_search's_settings,_eV": [[0.0, 0.62, -0.9], [-0.89, 0.5, 0.33], [0.37, 0.42, -0.22]], "bare_film": {"M's_neighbours_Å": "H 1.47, N 1.77, N 1.78, C 1.94", "X's_neighbours_Å": "Si 1.47", "distances_Å": {"M–X": 1.47}, "Bader_charges": {"M": 2.86, "X": -0.67}, "gap_at_Γ_eV": {"r²SCAN+rVV10": 3.06, "PBE0-D3(BJ)": 4.65}}, "before the top": {"distances_Å": {"M–X": 1.48, "M–Y": 3.18, "Y–H": 0.97, "X–H": 1.31}, "Bader_charges": {"M": 2.88, "X": -0.67, "Y": -0.78, "H": 0.69}, "Y's_neighbours_Å": "H 0.97", "gap_at_Γ_eV": {"r²SCAN+rVV10": 3.11, "PBE0-D3(BJ)": 4.71}}, "top": {"distances_Å": {"M–X": 1.65, "M–Y": 3.31, "Y–H": 1.4, "X–H": 0.87}, "Bader_charges": {"M": 2.86, "X": -0.45, "Y": -0.82, "H": 0.39}, "other_bonds_changed": {"made": {"Si–F(Y)": 1}}, "gap_at_Γ_eV": {"r²SCAN+rVV10": 2.93, "PBE0-D3(BJ)": 4.55}}, "products": {"distances_Å": {"M–Y": 1.62}, "Bader_charges": {"M": 3.01, "Y": -0.88}, "Y's_neighbours_Å": "Si 1.62", "gap_at_Γ_eV": {"r²SCAN+rVV10": 3.17, "PBE0-D3(BJ)": 4.7}}, "atoms_about_M_at_the_top_Å": "Si(M) 0.00 0.00 0.00; H(X) -0.86 -1.40 0.03; N -0.89 0.99 -1.11; N 1.46 -0.67 -0.69; C 0.04 0.74 1.73; H(H) -0.98 -1.59 -0.81; Si 0.30 2.29 -1.49; Si -1.01 2.26 1.40; H 2.72 -0.39 0.83; Si 1.77 -2.39 -0.89; H -2.73 -1.51 0.47; H -0.83 -0.67 -3.00; F(Y) -1.33 -2.32 -1.96; C -3.00 -1.07 1.43; N -1.18 -2.99 1.48; N -0.14 -0.20 -3.57; H -1.95 -3.05 0.82; Si -1.93 -1.95 2.65; C 1.17 -2.77 -2.65; Si -0.10 -4.15 0.83; Si -0.37 -3.83 -2.49; C -0.98 -4.64 -0.82; H -4.16 -2.27 -1.01; H -3.32 -3.15 -2.89; N -1.35 -2.99 -4.61", "rates": {"25 °C": {"log10_prefactor_per_s": 13.8, "log10_rate_once_there_per_s": 2.6, "log10_rate_at_1_bar_per_s": -1.9, "its_range_over_the_methods": [-4.9, -1.9], "free_energy_of_reaction_eV": -1.35}, "400 °C": {"log10_prefactor_per_s": 13.1, "log10_rate_once_there_per_s": 8.1, "log10_rate_at_1_bar_per_s": 2.1, "its_range_over_the_methods": [0.8, 2.1], "free_energy_of_reaction_eV": -1.26}, "900 °C": {"log10_prefactor_per_s": 12.9, "log10_rate_once_there_per_s": 10.0, "log10_rate_at_1_bar_per_s": 3.6, "its_range_over_the_methods": [2.8, 3.6], "free_energy_of_reaction_eV": -1.18}}}, "doubts": ["Some of these results are doubtful; see the notes after them."], "notes_on_the_results": {"doubts": ["The path's stretches weren't all joined by saddles' own descents, so it may have a further hump."]}}, {"cell": 3, "atoms_M_and_X": [8, 108], "chosen_for": "being typical", "no_result": "r²SCAN+rVV10 gave no result here. The search hadn't ended after 240 DFT calculations."}, {"cell": 4, "atoms_M_and_X": [11, 106], "chosen_for": "being typical", "outcome": "The path has one saddle. The barrier counts from another minimum of the molecule's, which lies 0.61 eV under the path's start.", "over_the_free_gas_and_the_bare_film_eV": {"before the top": {"r²SCAN+rVV10": -1.06, "r²SCAN": -0.9, "rev-vdW-DF2": -1.05, "PBE0-D3(BJ)": -0.95}, "top": {"r²SCAN+rVV10": 0.95, "r²SCAN": 1.11, "rev-vdW-DF2": 0.9, "PBE0-D3(BJ)": 1.14}, "products": {"r²SCAN+rVV10": -1.52, "r²SCAN": -1.47, "rev-vdW-DF2": -1.41, "PBE0-D3(BJ)": -1.28}}, "barrier_eV": {"r²SCAN+rVV10": 2.01, "r²SCAN": 2.01, "rev-vdW-DF2": 1.95, "PBE0-D3(BJ)": 2.09}, "r²SCAN+rVV10": {"zero-point_energies_to_add_eV": {"before the top": 0.0, "top": -0.04, "products": -0.14}, "top's_imaginary_wavenumber_with_the_rest_of_the_film_held_per_cm": 741, "bare_film": {"M's_neighbours_Å": "H 1.49, N 1.81, C 1.94, C 2.13", "X's_neighbours_Å": "Si 1.49", "distances_Å": {"M–X": 1.49}, "Bader_charges": {"M": 2.63, "X": -0.67}, "gap_at_Γ_eV": {"r²SCAN+rVV10": 1.77, "PBE0-D3(BJ)": 3.17}}, "before the top": {"distances_Å": {"M–X": 1.49, "M–Y": 5.55, "Y–H": 1.15, "X–H": 5.57}, "Bader_charges": {"M": 2.64, "X": -0.67, "Y": -0.79, "H": 0.62}, "Y's_neighbours_Å": "H 1.15", "gap_at_Γ_eV": {"r²SCAN+rVV10": 1.66, "PBE0-D3(BJ)": 3.06}}, "top": {"distances_Å": {"M–X": 1.79, "M–Y": 2.24, "Y–H": 1.21, "X–H": 0.94}, "Bader_charges": {"M": 2.63, "X": -0.48, "Y": -0.76, "H": 0.43}, "gap_at_Γ_eV": {"r²SCAN+rVV10": 1.61, "PBE0-D3(BJ)": 2.99}}, "products": {"distances_Å": {"M–Y": 1.64}, "Bader_charges": {"M": 2.81, "Y": -0.88}, "Y's_neighbours_Å": "Si 1.64", "gap_at_Γ_eV": {"r²SCAN+rVV10": 1.75, "PBE0-D3(BJ)": 3.16}}, "atoms_about_M_at_the_top_Å": "Si(M) 0.00 0.00 0.00; N -1.36 -0.39 1.09; H(X) 0.51 -1.70 0.23; H(H) 1.02 -1.33 0.93; C 0.55 1.86 0.23; C 0.40 -0.64 -1.97; F(Y) 1.51 -0.44 1.59; H 1.19 1.76 1.12; H 2.57 -0.19 -0.54; H -1.59 -1.53 -1.43; Si -1.86 -2.06 0.89; Si 2.38 -0.74 -1.90; H 3.18 -1.85 1.30; N -1.21 -3.62 1.36; H 1.96 -3.74 0.75", "rates": {"25 °C": {"log10_prefactor_per_s": 13.4, "log10_rate_once_there_per_s": -20.5, "log10_rate_at_1_bar_per_s": -20.5, "its_range_over_the_methods": [-21.9, -19.6], "free_energy_of_reaction_eV": -1.55}, "400 °C": {"log10_prefactor_per_s": 13.3, "log10_rate_once_there_per_s": -1.8, "log10_rate_at_1_bar_per_s": -1.8, "its_range_over_the_methods": [-2.7, -1.4], "free_energy_of_reaction_eV": -1.47}, "900 °C": {"log10_prefactor_per_s": 13.2, "log10_rate_once_there_per_s": 4.6, "log10_rate_at_1_bar_per_s": 2.1, "its_range_over_the_methods": [1.3, 2.3], "free_energy_of_reaction_eV": -1.4}}}}, {"cell": 4, "atoms_M_and_X": [21, 107], "chosen_for": "being typical", "outcome": "The path has one saddle. The barrier counts from another minimum of the molecule's, which lies 0.51 eV under the path's start.", "over_the_free_gas_and_the_bare_film_eV": {"before the top": {"r²SCAN+rVV10": -0.57, "r²SCAN": -0.4, "rev-vdW-DF2": -0.49, "PBE0-D3(BJ)": -0.5}, "top": {"r²SCAN+rVV10": 1.08, "r²SCAN": 1.25, "rev-vdW-DF2": 1.04, "PBE0-D3(BJ)": 1.28}, "products": {"r²SCAN+rVV10": -1.54, "r²SCAN": -1.49, "rev-vdW-DF2": -1.41, "PBE0-D3(BJ)": -1.32}}, "barrier_eV": {"r²SCAN+rVV10": 1.65, "r²SCAN": 1.65, "rev-vdW-DF2": 1.53, "PBE0-D3(BJ)": 1.78}, "r²SCAN+rVV10": {"zero-point_energies_to_add_eV": {"before the top": 0.04, "top": -0.01, "products": -0.14}, "top's_imaginary_wavenumber_with_the_rest_of_the_film_held_per_cm": 624, "bare_film": {"M's_neighbours_Å": "H 1.49, N 1.80, C 1.88, C 1.96", "X's_neighbours_Å": "Si 1.49", "distances_Å": {"M–X": 1.49}, "Bader_charges": {"M": 2.77, "X": -0.67}, "gap_at_Γ_eV": {"r²SCAN+rVV10": 1.77, "PBE0-D3(BJ)": 3.17}}, "before the top": {"distances_Å": {"M–X": 1.47, "M–Y": 3.6, "Y–H": 1.08, "X–H": 2.96}, "Bader_charges": {"M": 2.76, "X": -0.64, "Y": -0.8, "H": 0.66}, "Y's_neighbours_Å": "H 1.08", "gap_at_Γ_eV": {"r²SCAN+rVV10": 1.66, "PBE0-D3(BJ)": 3.06}}, "top": {"distances_Å": {"M–X": 1.7, "M–Y": 2.23, "Y–H": 1.25, "X–H": 0.9}, "Bader_charges": {"M": 2.8, "X": -0.45, "Y": -0.78, "H": 0.39}, "gap_at_Γ_eV": {"r²SCAN+rVV10": 1.52, "PBE0-D3(BJ)": 2.89}}, "products": {"distances_Å": {"M–Y": 1.63}, "Bader_charges": {"M": 2.94, "Y": -0.88}, "Y's_neighbours_Å": "Si 1.63", "gap_at_Γ_eV": {"r²SCAN+rVV10": 1.77, "PBE0-D3(BJ)": 3.18}}, "atoms_about_M_at_the_top_Å": "Si(M) 0.00 0.00 0.00; H(X) 0.07 0.82 -1.49; N 0.38 1.57 0.74; H(H) -0.69 0.37 -1.66; C -1.16 -0.73 1.28; C 1.34 -1.29 -0.58; F(Y) -1.66 -0.39 -1.44; H 1.97 -1.39 0.33; H -1.97 2.04 -0.55; Si -0.55 1.84 2.24; Si -0.08 -0.75 2.88; Si 2.46 -0.47 -1.90; Si 0.88 3.09 0.06; N 2.60 1.21 -1.51; H -2.32 -2.06 -1.62; N 0.60 3.05 -1.62; N 1.59 -0.79 -3.41; Si 2.01 2.51 -2.52; H -0.77 0.19 -4.25; N -2.59 -2.73 -2.34; H -4.38 -0.28 -2.18", "rates": {"25 °C": {"log10_prefactor_per_s": 13.7, "log10_rate_once_there_per_s": -14.2, "log10_rate_at_1_bar_per_s": -14.2, "its_range_over_the_methods": [-16.4, -12.3], "free_energy_of_reaction_eV": -1.58}, "400 °C": {"log10_prefactor_per_s": 13.5, "log10_rate_once_there_per_s": 1.1, "log10_rate_at_1_bar_per_s": -2.2, "its_range_over_the_methods": [-3.7, -1.9], "free_energy_of_reaction_eV": -1.5}, "900 °C": {"log10_prefactor_per_s": 13.5, "log10_rate_once_there_per_s": 6.4, "log10_rate_at_1_bar_per_s": 1.3, "its_range_over_the_methods": [0.5, 1.5], "free_energy_of_reaction_eV": -1.42}}}}, {"cell": 5, "atoms_M_and_X": [9, 108], "chosen_for": "being typical", "outcome": "The path has one saddle. The barrier counts from another minimum of the molecule's, which lies 0.13 eV under the path's start.", "over_the_free_gas_and_the_bare_film_eV": {"before the top": {"r²SCAN+rVV10": -0.5, "r²SCAN": -0.35, "rev-vdW-DF2": -0.43, "PBE0-D3(BJ)": -0.44}, "top": {"r²SCAN+rVV10": 1.09, "r²SCAN": 1.23, "rev-vdW-DF2": 1.06, "PBE0-D3(BJ)": 1.28}, "products": {"r²SCAN+rVV10": -1.52, "r²SCAN": -1.48, "rev-vdW-DF2": -1.41, "PBE0-D3(BJ)": -1.32}}, "barrier_eV": {"r²SCAN+rVV10": 1.59, "r²SCAN": 1.59, "rev-vdW-DF2": 1.49, "PBE0-D3(BJ)": 1.72}, "r²SCAN+rVV10": {"zero-point_energies_to_add_eV": {"before the top": 0.07, "top": -0.04, "products": -0.14}, "top's_imaginary_wavenumber_with_the_rest_of_the_film_held_per_cm": 790, "bare_film": {"M's_neighbours_Å": "H 1.49, N 1.87, C 1.88, C 1.98", "X's_neighbours_Å": "Si 1.49", "distances_Å": {"M–X": 1.49}, "Bader_charges": {"M": 2.74, "X": -0.67}, "gap_at_Γ_eV": {"r²SCAN+rVV10": 1.91, "PBE0-D3(BJ)": 3.42}}, "before the top": {"distances_Å": {"M–X": 1.49, "M–Y": 4.07, "Y–H": 0.98, "X–H": 3.25}, "Bader_charges": {"M": 2.74, "X": -0.67, "Y": -0.81, "H": 0.73}, "Y's_neighbours_Å": "H 0.98", "gap_at_Γ_eV": {"r²SCAN+rVV10": 1.89, "PBE0-D3(BJ)": 3.41}}, "top": {"distances_Å": {"M–X": 1.74, "M–Y": 2.12, "Y–H": 1.22, "X–H": 0.94}, "Bader_charges": {"M": 2.78, "X": -0.48, "Y": -0.78, "H": 0.43}, "gap_at_Γ_eV": {"r²SCAN+rVV10": 1.88, "PBE0-D3(BJ)": 3.4}}, "products": {"distances_Å": {"M–Y": 1.62}, "Bader_charges": {"M": 2.92, "Y": -0.87}, "Y's_neighbours_Å": "Si 1.62", "gap_at_Γ_eV": {"r²SCAN+rVV10": 1.88, "PBE0-D3(BJ)": 3.39}}, "atoms_about_M_at_the_top_Å": "Si(M) 0.00 0.00 0.00; H(X) 0.97 -1.36 0.48; H(H) 0.12 -1.72 0.67; C -0.06 0.92 1.62; N 1.49 0.22 -1.13; C -1.64 0.28 -1.05; F(Y) -1.09 -1.66 0.72; H 0.30 0.19 2.36; H -2.01 -1.23 3.13; H -1.79 -3.95 1.18; H -0.66 -3.81 2.50", "rates": {"25 °C": {"log10_prefactor_per_s": 14.1, "log10_rate_once_there_per_s": -12.7, "log10_rate_at_1_bar_per_s": -12.8, "its_range_over_the_methods": [-15.3, -11.4], "free_energy_of_reaction_eV": -1.55}, "400 °C": {"log10_prefactor_per_s": 13.3, "log10_rate_once_there_per_s": 1.4, "log10_rate_at_1_bar_per_s": -1.9, "its_range_over_the_methods": [-3.3, -1.6], "free_energy_of_reaction_eV": -1.47}, "900 °C": {"log10_prefactor_per_s": 13.1, "log10_rate_once_there_per_s": 6.3, "log10_rate_at_1_bar_per_s": 1.6, "its_range_over_the_methods": [0.8, 1.8], "free_energy_of_reaction_eV": -1.4}}}}], "run_times": ["r²SCAN+rVV10 relaxation of the film alone, in VASP, 5 runs (132 atoms): 229 to 448 s each on 16 vCPUs (AMD EPYC).", "a search for the reaction's paths with the learned potential PET-MAD and D3(BJ), 5 runs (134 atoms): 1,452 to 2,324 s each on 8 vCPUs (AMD EPYC).", "r²SCAN+rVV10 search for the saddle and its two sides, in VASP, with the learned potential PET-MAD choosing the steps, 7 runs (134 atoms): 2,054 to 18,123 s each on 16 vCPUs (AMD EPYC, Intel Xeon).", "r²SCAN+rVV10 relaxation of the products, in VASP, with the learned potential PET-MAD choosing the steps, 13 runs (132 atoms): 151 to 737 s each on 16 vCPUs (AMD EPYC, Intel Xeon).", "r²SCAN+rVV10 relaxation of the film once the gas is taken out, in VASP, with the learned potential PET-MAD choosing the steps, 6 runs (132 atoms): 198 to 483 s each on 16 vCPUs (AMD EPYC, Intel Xeon).", "a search for the molecule's other poses with the learned potential PET-MAD and D3(BJ), 6 runs (134 atoms): 99 to 134 s each on 4 vCPUs (AMD EPYC).", "r²SCAN+rVV10 relaxation of the intact molecule, in VASP, with the learned potential PET-MAD choosing the steps, 2 runs (134 atoms): 88 to 313 s each on 16 vCPUs (AMD EPYC).", "single points in r²SCAN+rVV10, then rev-vdW-DF2, then r²SCAN, then PBE0-D3(BJ), in VASP, 24 runs (2 to 134 atoms): 162 to 1,711 s each on 16 vCPUs (AMD EPYC, Intel Xeon).", "r²SCAN+rVV10 vibrations of the reacting atoms, by finite differences, in VASP, 24 runs (132 to 134 atoms): 515 to 1,586 s each on 16 vCPUs (AMD EPYC, Intel Xeon).", "r²SCAN+rVV10 single points with no spin, opposed spins and as a triplet, in VASP, 12 runs (132 to 134 atoms): 449 to 914 s each on 16 vCPUs (AMD EPYC, Intel Xeon).", "r²SCAN+rVV10 relaxation and vibrations of the free gas, in VASP, 2 runs (2 atoms): 198 to 341 s each on 16 vCPUs (AMD EPYC, Intel Xeon)."]}